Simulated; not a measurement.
{"formula": "Nb12IrAu3", "space_group": "Pmmm", "property": "Bader charges", "method": {"name": "r²SCAN, with Bader's analysis of the density", "program": "our DFT code", "known_error": "In our tests on over 100 crystals, our DFT code's and VASP's mean charges of an element differed by 0.01 e in the median, and by about 0.3 e at most, in perchlorates, where our DFT code's match a calculation with all the electrons."}, "notes": ["Sites are numbered by element in the order of the structure's list, and are given only where an element's atoms differ by 0.05 e or more.", "A Bader charge is not an oxidation state: in a salt it's usually smaller, and in an alloy it also counts how the atoms share the space.", "Our own script averages the atoms' charges, and gives any maximum of the density on a bond between two like atoms of a non-metal or metalloid to those atoms.", "Electrons between the atoms, as in an electride, count as an atom's unless the density has a maximum there.", "The values leave out spin–orbit coupling."], "structure": {"cell": {"a": 5.194, "b": 5.2, "c": 10.41}, "sites": [["Nb", "2i", 0.2554, 0, 0], ["Nb", "2j", 0.2503, 0, 0.5], ["Nb", "2r", 0, 0.5, 0.1208], ["Nb", "2r", 0, 0.5, 0.3738], ["Nb", "4v", 0.5, 0.254, 0.246], ["Ir", "1f", 0.5, 0.5, 0], ["Au", "1h", 0.5, 0.5, 0.5], ["Au", "2q", 0, 0, 0.2491]], "relaxed_in": "r²SCAN", "starting_structure": "a calculated one from the Materials Project"}, "values": {"mean_charges_e": {"Nb": 0.63, "Ir": -2.18, "Au": -1.81}, "charges_of_unlike_sites_e": {"Nb1": 0.67, "Nb2": 0.58, "Nb3": 0.67, "Nb4": 0.6, "Nb5": 0.64}, "mean_basin_volumes_Å3": {"Nb": 15.8, "Ir": 23.6, "Au": 22.8}}, "ground_state": {"method": "r²SCAN", "program": "our DFT code", "energy_above_hull_meV_per_atom": 5, "magnetic_order": "none"}, "run_times": {"this_property": ["Our DFT code, r²SCAN single point with Bader charges (16 atoms, 320 k-points): 18 s on 16 vCPUs (AMD EPYC)."]}}